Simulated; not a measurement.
{"formula": "YMg2Cr3S8", "space_group": "R-3m", "property": "magnetic ordering temperature, exchange couplings and magnons", "method": {"name": "r²SCAN fit to collinear orders' energies, with a classical Monte Carlo", "program": "The DFT code and UppASD 6.0.2", "known_error": "On insulators in our tests, it came within a quarter of the measured ordering temperature for 8 of 17, and was mostly too high."}, "notes": ["The couplings are from the energies of collinear orders, with the relaxed crystal held. 14 runs were made, in cells of up to 28 atoms. The k-meshes have 18 to 50 points.", "The magnons are from linear spin-wave theory without anisotropy.", "The Curie–Weiss temperature is much rougher than an ordering temperature, and can have the wrong sign where couplings compete.", "A coupling's neighbours are the number of such pairs that an atom of its first site has, on average.", "With the same couplings, quantum spins S would have mean-field and Curie–Weiss temperatures (S + 1)/S times as large as these classical ones.", "For Cr, Mn, Fe and Ni, r²SCAN's couplings are about 1.2 to 2.2 times too strong (judging by Alaei et al., arXiv:2504.15764). Classical spins order too low, which partly hides that in the temperature.", "The remaining notes are on the crystal's structure and ground state.", "r²SCAN can choose the wrong magnetic order, or give one to a crystal that really has none."], "caution": "The crystal's structure or ground state is in some doubt; see the notes after the results.", "values": {"neel_temperature_K": 60, "mean_field_temperature_K": 127, "curie_weiss_temperature_K": 110, "model_keeps_the_order": true, "magnon_bandwidth_meV": 38, "fastest_magnon_speed_km_per_s": 1.5, "mean_spins_with_what_they_induce_μB": {"Cr": 3.0}, "chief_couplings": [{"pair": "Cr–Cr", "distance_Å": 3.66, "neighbours": 4, "spins": "parallel", "J_meV": 9.3}, {"pair": "Cr–Cr", "distance_Å": 6.34, "neighbours": 4, "spins": "parallel", "J_meV": -0.17}, {"pair": "Cr–Cr", "distance_Å": 6.45, "neighbours": 4, "spins": "opposed", "J_meV": 0.11}, {"pair": "Cr–Cr", "distance_Å": 7.32, "neighbours": 4, "spins": "parallel", "J_meV": -1.2}, {"pair": "Cr–Cr", "distance_Å": 7.32, "neighbours": 2, "spins": "parallel", "J_meV": -0.6}, {"pair": "Cr–Cr", "distance_Å": 7.42, "neighbours": 2, "spins": "opposed", "J_meV": -0.8}, {"pair": "Cr–Cr", "distance_Å": 7.42, "neighbours": 4, "spins": "opposed", "J_meV": -0.2}]}, "structure": {"cell": {"a": 7.322, "c": 18.297}, "sites": [["Y", "3a", 0, 0, 0], ["Mg", "6c", 0, 0, 0.3755], ["Cr", "9d", 0.5, 0, 0.5], ["S", "6c", 0, 0, 0.2374], ["S", "18h", 0.1587, 0.8413, 0.0961]], "relaxed_in": "r²SCAN", "starting_structure": "a calculated one from the Materials Project"}, "ground_state": {"method": "r²SCAN", "program": "dft", "energy_above_hull_meV_per_atom": 53, "magnetic_order": "antiferromagnetic"}, "notes_on_the_results": {"notes": ["They are fitted to E = −Σ J e·e over pairs of unit vectors, so a positive J favours parallel spins. There are 7 couplings, out to 7.4 Å, which take in those of longer bonds. The fit misses the energies by 0.18 meV per spin, where those energies span 27 meV per spin.", "All of one atom's couplings add up to: Cr +32.8 meV. In such a sum each counts as positive where it favours this order. In the model, parallel spins lie 2.2 meV per spin above this order, with the structure held.", "In the model this order is stable against every small turn, so no spiral, canting or other order lies lower.", "The remaining notes are on the crystal's structure and ground state.", "Without a U, the gap in r²SCAN of a compound with moments on an open d shell can be several times too narrow."]}, "run_times": {"this_property": ["r²SCAN single point, 4 runs (spin-polarised): from 12 s to 21 s (both of those: 14 atoms, 50 k-points) on 4 vCPUs (AMD EPYC), summing to 74 s.", "r²SCAN single point, 10 runs (28 atoms, spin-polarised): from 8 s to 22 s (both of those: 18 k-points) on 16 vCPUs (AMD EPYC), summing to 2.3 min.", "UppASD, classical Heisenberg Monte Carlo temperature scan with the model's ground state and spin waves (6 spins and 72 couplings per cell, supercells of some thousands of spins): 20 s on 16 vCPUs (AMD EPYC).", "Together these used 48 vCPU-minutes."]}}